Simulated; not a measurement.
{"formula": "ScSeI", "space_group": "Pmmn", "property": "Bader charges", "method": {"name": "r²SCAN+rVV10, with Bader's analysis of the density", "program": "our DFT code", "known_error": "In our tests on over 100 crystals, our DFT code's and VASP's mean charges of an element differed by 0.01 e in the median, and by about 0.3 e at most, in perchlorates, where our DFT code's match a calculation with all the electrons."}, "notes": ["A Bader charge is not an oxidation state: in a salt it's usually smaller, and in an alloy it also counts how the atoms share the space.", "Our own script averages the atoms' charges, and gives any maximum of the density on a bond between two like atoms of a non-metal or metalloid to those atoms.", "The values leave out spin–orbit coupling.", "The remaining notes are on the crystal's structure and ground state.", "The gap in r²SCAN+rVV10 is typically 20 to 30% too narrow, by our tests.", "With spin–orbit coupling a gap in r²SCAN+rVV10 is usually too narrow, so it needn't be nearer the real one than the gap without."], "values": {"mean_charges_e": {"Sc": 1.8, "Se": -1.21, "I": -0.6}, "mean_basin_volumes_Å3": {"Sc": 10.8, "Se": 33.7, "I": 47.8}}, "structure": {"origin_choice": 2, "cell": {"a": 3.962, "b": 5.349, "c": 8.718}, "sites": [["Sc", "2a", 0.25, 0.25, 0.1176], ["Se", "2b", 0.25, 0.75, 0.0927], ["I", "2b", 0.25, 0.75, 0.6427]], "relaxed_in": "r²SCAN+rVV10", "starting_structure": "a calculated one, made by putting other elements into a structure from the Materials Project or the Crystallography Open Database and relaxing it with the learned potential PET-OMat"}, "ground_state": {"method": "r²SCAN+rVV10", "program": "our DFT code", "energy_above_hull_meV_per_atom": 0, "magnetic_order": "none"}, "run_times": {"this_property": ["Our DFT code, r²SCAN+rVV10 single point with Bader charges (6 atoms, 210 k-points): 22 s on 4 vCPUs (Intel Xeon)."]}}